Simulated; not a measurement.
{"formula": "Mn2OF3", "space_group": "Pnma", "property": "Bader charges", "method": {"name": "r²SCAN+U (U = 1.7 eV on Mn), with Bader's analysis of the density", "program": "our DFT code", "known_error": "In our tests on over 100 crystals, our DFT code's and VASP's mean charges of an element differed by 0.01 e in the median, and by about 0.3 e at most, in perchlorates, where our DFT code's match a calculation with all the electrons."}, "notes": ["Sites are numbered by element in the order of the structure's list, and are given only where an element's atoms differ by 0.05 e or more.", "A Bader charge is not an oxidation state: in a salt it's usually smaller, and in an alloy it also counts how the atoms share the space.", "Our own script averages the atoms' charges, and gives any maximum of the density on a bond between two like atoms of a non-metal or metalloid to those atoms.", "The remaining notes are on the crystal's structure and ground state.", "In our tests on five chlorides and bromides, the gap in r²SCAN with a U was up to 1.5 eV too narrow. We have tested no fluoride, whose gap may be several eV too narrow.", "r²SCAN+U can choose the wrong magnetic order, or give one to a crystal that really has none."], "caution": "The crystal's structure or ground state is in some doubt; see the notes after the results.", "structure": {"cell": {"a": 10.44, "b": 5.951, "c": 4.719}, "sites": [["Mn", "4a", 0, 0, 0], ["Mn", "4c", 0.2178, 0.25, 0.4561], ["O", "4c", 0.0676, 0.25, 0.1923], ["F", "4c", 0.3957, 0.25, 0.7069], ["F", "8d", 0.1599, -0.0001, 0.752]], "relaxed_in": "r²SCAN+U (U = 1.7 eV on Mn)", "starting_structure": "a calculated one from the Materials Project"}, "values": {"mean_charges_e": {"Mn": 1.79, "O": -1.19, "F": -0.8}, "charges_of_unlike_sites_e": {"Mn1": 1.91, "Mn2": 1.67}, "mean_basin_volumes_Å3": {"Mn": 9.1, "O": 14.3, "F": 13.6}}, "ground_state": {"method": "r²SCAN+U", "program": "our DFT code", "energy_above_hull_meV_per_atom": 54, "magnetic_order": "ferromagnetic"}, "notes_on_the_results": {"notes": ["The remaining notes are on the crystal's structure and ground state.", "Another structure of this formula, one from the Materials Project in space group Imma, lies 23 meV per atom below the crystal."]}, "run_times": {"this_property": ["Our DFT code, r²SCAN+U single point with Bader charges (24 atoms, 144 k-points, spin-polarised): 24 s on 16 vCPUs (AMD EPYC)."]}}